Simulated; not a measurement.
{"defect": "a vacancy of O", "place": "0.1 Å into the amorphous SiO₂ from interface 3, the second interface of SiO₂ with ZrO₂", "stack": "ZrO₂/SiO₂ on Si(001)", "series": ["the O vacancy in a stack of ZrO₂/SiO₂ on Si(001), by its depth at interface 3, the second interface of SiO₂ with ZrO₂"], "model": "The clean cell has 289 atoms and is 10.9 × 10.9 Å in the plane. It repeats 16 Å of Si, 6 Å of amorphous SiO₂, 10 Å of amorphous ZrO₂ and 6 Å of amorphous SiO₂, with no vacuum. The cell is a periodic stack of 16 Å of Si(001), at its own r²SCAN lattice in the plane, and 10 Å of amorphous ZrO₂, of about 5.5 g/cm³, with 6 Å of amorphous SiO₂ between them on each side. The channel's two faces have 24 Si–O and 4 Si–H bonds, and 2 Si–Si between their own atoms. The film has just enough oxygen to close every shell. The learned potentials NEP89 and PET-MAD melted the film and cooled it over about 160 ps, with restraints that kept the faces' chosen bonds, the layers and a small dipole, and kept it from crystallising. It was chosen from several such quenches for a clean gap and a weak field in the channel, in r²SCAN, as HfO₂/SiO₂ on Si(001), whose elements were then changed. r²SCAN made and undid 12 defects in it, to let it settle, and relaxed its atoms and its period. A real interface has many local structures, and this is only one model.", "method": "Plane-wave PAW DFT in our DFT code, with waves that fade out about a cutoff of 510 eV and end at 561, the one k-point (¼, ¼, ¼) and 0.01 eV of Gaussian smearing. The meta-GGA r²SCAN and the screened hybrid HSE06 each relaxed all the atoms, at a fixed lattice. The learned potential PET-MAD, which knows no charge, relaxed 36 starts near this site and proposed 8 forms. Rough neutral single points, and then the relaxed states' orbitals, suggested which charges could be stable with the Fermi level between about -1.6 and 2.7 eV on HSE06's scale below. No charge past ±4 was tried, nor past ±2 in a cell that differs from the clean one only by an O atom or an added H. r²SCAN relaxed the likeliest forms, and some that were built by rule, with the charge +2, +1 or 0. In each charge that it held, it also relaxed any new form among the lowest two that another learned potential found from those forms and 32 or more distortions. That search had two rounds, whose starts and forms are counted together, repeats included. The second had more and other distortions, and handed up to twice as many forms to r²SCAN. HSE06 relaxed the lowest of them and further starts, with the charge +2, +1 or 0. Each charge's lowest state was then solved again, in every functional, with a free spin and a search for lower electronic states. A charge counts only if it stays at the defect. Its periodic images are removed by this study's own solution of Komsa and Pasquarello's model, with a Gaussian charge and a fitted dipole between layers of calculated permittivity, lined up at the far atoms. As a check, HSE06 relaxed each state again in a cell of twice the area, without that search. A layer's band edges are calculated apart, in the same functional on a k-mesh, and lined up by the potential at its inner atoms. They are the bulk material's, and lack a thin layer's confinement, though a monolayer's are those of the lone sheet. A crystal's have r²SCAN's shift from spin–orbit coupling, which nothing else has, and a glass's lie in the tails of its bands. No energy has vibrations or temperature.", "known_errors": "Against 10 measured levels of dangling bonds at Si and SiC under SiO₂, HSE06 was 0.58 eV off on average (28% of the gap). That failed our check, as it did no better between like cases than predicting no change. On Si its +1/0 levels were on average 0.31 eV too low (28%), and its 0/−1 levels 0.13 eV too high (12%). On SiC those of a C adatom over a second-layer C, which may not be the measured centre, were 2.01 eV too high (62%). Against 46 measured levels of main-group defects in bulk crystals, placed in the middle of such stacks' channels, HSE06 gave a value for 43, and was 0.13 eV off on average (7% of the gap). That missed our marks, but beat predicting no change between like cases. Against 24 measured levels of transition metals placed likewise, HSE06 was 0.18 eV off on average (13% of the gap). That passed our check. Against 9 measured levels in insulators, which are less surely assigned, HSE06 gave a value for 7, and was 0.54 eV off on average (8% of the insulator's calculated gap), mostly too low. That missed our marks, but beat predicting no change between like cases. Against 36 measured valence offsets at insulators, HSE06 was 0.73 eV off on average (36% of their size), mostly too low. That missed our marks, but beat predicting no change between like cases. HSE06's isotropic hyperfine couplings were a median of 22% from 9 measured ones. That missed our marks, but beat predicting no change between like cases. This stack's HSE06 barrier for holes from Si into amorphous SiO₂, as a mean over its interfaces, is 0.61 eV (14%) under the median of 4 laboratories' measurements. This stack's HSE06 barrier for electrons from the valence edge of Si into amorphous SiO₂, as a mean over its interfaces, is 0.63 eV (15%) under the median of 2 laboratories' measurements. A 4×4 k-mesh moved r²SCAN's formation energies of seven defects by up to 0.03 eV (about 1%) in a stack on Si that is 12 Å wide, and a Si vacancy's by 0.18 eV (about 5%) in one of 11 Å. The search for forms had one round unless the method says two, and it can miss a lower one, above all in a glass. After one round, a harder search put some charge over 0.1 eV lower in r²SCAN in 18 of 70 random defects, by 0.55 eV on average (19% of those formation energies) and up to 1.3. After two, a third round did so in 8 of 50 others, by 0.47 eV on average (23% of those formation energies) and up to 1.0. A state with fewer than two unpaired electrons had our DFT code's light search for lower electronic states, and its standard one lowered none of 180 such states. In 139 defects, VASP's r²SCAN levels on the same structures differed by 0.02 eV on average (0.8% of the first layer's HSE06 gap).", "notes": ["The defect may have further levels in its own layer's wider gap, since a charge whose orbital lies in the bands of Si can't be kept on it here."], "conventions": "Edges, levels and orbitals count from each functional's own valence edge of Si, where that layer comes nearest to the defect. A formation energy has the Fermi level there, and exchanges atoms with O₂ molecules. Atoms keep their numbers in the clean stack. The near atoms' places count from the defect's centre, with z across the layers. Each is at its periodic image nearest that, so a bond may cross the cell's edge. An IAO charge is an atom's charge in our DFT code's intrinsic atomic orbitals. A distortion includes any shift of whole layers against each other, which so small a cell can exaggerate.", "the_site_in_the_clean_stack_in_HSE06": {"atoms": [{"atom": "O184", "bonds_angstrom": ["Zr 1.950", "Zr 2.042", "Zr 2.256"], "bond_angles_degrees": [107.7, 110.4, 135.1], "iao_charge": -0.73}], "distances_between_its_neighbours_angstrom": [3.22, 3.53, 3.89]}, "band_edges_eV": {"HSE06": {"Si": {"valence": 0.0, "conduction": 1.13}, "amorphous ZrO₂": {"valence": -3.3, "conduction": 1.77}, "amorphous SiO₂": {"valence": -3.85, "conduction": 3.62}}, "HISS": {"Si": {"valence": 0.0, "conduction": 1.41}, "amorphous ZrO₂": {"valence": -3.71, "conduction": 2.15}, "amorphous SiO₂": {"valence": -4.37, "conduction": 4.17}}, "TASK": {"Si": {"valence": 0.0, "conduction": 1.0}, "amorphous ZrO₂": {"valence": -3.06, "conduction": 1.61}, "amorphous SiO₂": {"valence": -3.62, "conduction": 4.88}}, "r²SCAN": {"Si": {"valence": 0.0, "conduction": 0.76}, "amorphous ZrO₂": {"valence": -2.84, "conduction": 1.16}, "amorphous SiO₂": {"valence": -3.26, "conduction": 3.1}}, "G₀W₀ from HSE06, in the bulk crystal, on HSE06's scale, with no like correction to the defect's levels": {"known_error": "G₀W₀'s edges aren't shown to be better than the hybrids'. It has no vertex terms or vibrations, its gap of Si is 1.41 eV, or 26% over the 1.12 measured at room temperature, and a start from r²SCAN made seven crystals' gaps 6 to 15% narrower.", "Si": {"valence": -0.55, "conduction": 0.86}}}, "lowest held charges as the Fermi level rises through the gap of Si": {"HSE06": ["+1", "0"], "HISS": ["+1", "0"], "TASK": ["+1", "0"], "r²SCAN": ["+1", "0"]}, "charge_transition_levels": [{"charges": "+1/0", "eV": {"HSE06": 0.43, "HISS": 0.6, "TASK": 0.35, "r²SCAN": 0.19}, "against Si": {"in the gap": ["HSE06", "HISS", "TASK", "r²SCAN"]}, "in_HSE06": {"both_charges_can_be_the_lowest": true, "from the edges of Si, eV": {"over_valence": 0.43, "under_conduction": 0.7}, "from the edges of amorphous ZrO₂, eV": {"over_valence": 3.73, "under_conduction": 1.34}, "from the edges of amorphous SiO₂, eV": {"over_valence": 4.28}, "at the fixed atoms of charge +1": {"vertical_level_eV": 1.28, "relaxation_energy_eV": 0.86}, "eV in a cell of twice the area": 0.44}}], "charge_states": [{"charge": "+1", "formation_energy_eV": {"HSE06": 5.29, "HISS": 5.48, "r²SCAN": 5.72}, "in_HSE06": {"net_spin_moment_mu_B": 1, "atoms": [{"atom": "Zr266", "bonds_angstrom": {"O155": 1.967, "O187": 2.093, "O219": 2.106, "O145": 2.182, "O192": 2.272}, "iao_charge": 1.44, "iao_charge_in_the_clean_stack": 1.7}, {"atom": "Zr278", "bonds_angstrom": {"O157": 1.953, "O235": 2.037, "O226": 2.1, "O145": 2.186, "O191": 2.26, "O186": 2.344}, "iao_charge": 1.58, "iao_charge_in_the_clean_stack": 1.66}, {"atom": "Zr170", "bonds_angstrom": {"O162": 1.934, "O171": 1.966, "O207": 2.063, "O186": 2.106, "O248": 2.235}, "iao_charge": 1.67, "iao_charge_in_the_clean_stack": 1.69}], "distances_across_the_defect_angstrom": {"Zr266–Zr278": 3.24, "Zr278–Zr170": 3.98, "Zr266–Zr170": 4.28}, "largest_move_of_a_host_atom_angstrom": {"within 5 Å": 0.35, "beyond": 0.19}, "hirshfeld_spins": {"Zr266": 0.54, "Zr278": 0.26}, "hyperfine_couplings_MHz": [{"atom": "Zr266", "isotope": "Zr-91", "isotropic": -328.6, "principal_values": [-340.8, -328.0, -317.0]}, {"atom": "Zr278", "isotope": "Zr-91", "isotropic": -78.2, "principal_values": [-105.0, -68.5, -61.2]}, {"atom": "O145", "isotope": "O-17", "isotropic": -5.8, "principal_values": [-9.5, -4.5, -3.6]}, {"atom": "O219", "isotope": "O-17", "isotropic": -6.2, "principal_values": [-9.0, -5.1, -4.5]}], "localised_orbitals": [{"eV": -1.31, "spin": "up", "filling": 1.0, "share_on_the_near_atoms": 0.92, "largest_shares": {"Zr266": 0.47, "Zr278": 0.2}}, {"eV": 1.0, "spin": "down", "filling": 0.0, "share_on_the_near_atoms": 0.9, "largest_shares": {"Zr266": 0.39, "Zr278": 0.24}}], "included_correction_for_periodic_images_eV": -0.06, "near_atoms_angstrom": {"Zr266": [1.79, 0.8, 0.72], "Zr278": [0.35, -2.06, 0.21], "O186": [-1.82, -1.19, 0.17], "Zr170": [-2.38, 0.81, -0.19], "O155": [0.85, 0.35, 2.39], "O219": [1.87, 1.17, -1.35], "O187": [0.71, 2.57, 0.45], "O226": [0.44, -1.98, -1.89], "O145": [2.34, -1.32, 0.73], "O207": [-1.4, 2.14, -1.42], "O157": [-0.05, -2.05, 2.12], "O171": [-2.16, 1.46, 1.65], "Si203": [-0.06, -0.8, 3.14], "O248": [-2.41, -0.14, -2.21], "Si222": [-2.56, -2.59, -0.27], "Zr126": [1.07, 3.11, -1.76], "O191": [-1.24, -3.48, -0.53], "O235": [1.23, -3.82, -0.3], "O192": [4.02, 0.37, 0.55], "O162": [-4.3, 0.62, -0.03]}}, "change of HSE06's formation energy in a cell of twice the area, eV": -0.01}, {"charge": "0", "formation_energy_eV": {"HSE06": 5.72, "HISS": 6.09, "r²SCAN": 5.92}, "in_HSE06": {"net_spin_moment_mu_B": 0, "atoms": [{"atom": "Zr266", "bonds_angstrom": {"O155": 1.987, "O187": 2.111, "O145": 2.164, "O219": 2.168, "O192": 2.443}, "iao_charge": 1.21, "iao_charge_in_the_clean_stack": 1.7}, {"atom": "Zr278", "bonds_angstrom": {"O157": 1.961, "O235": 2.105, "O226": 2.153, "O145": 2.217, "O186": 2.306, "O191": 2.341}, "iao_charge": 1.44, "iao_charge_in_the_clean_stack": 1.66}, {"atom": "Zr170", "bonds_angstrom": {"O162": 1.957, "O171": 1.978, "O207": 2.059, "O186": 2.083, "O248": 2.26}, "iao_charge": 1.62, "iao_charge_in_the_clean_stack": 1.69}], "distances_across_the_defect_angstrom": {"Zr266–Zr278": 3.09, "Zr278–Zr170": 3.77, "Zr266–Zr170": 4.02}, "largest_move_of_a_host_atom_angstrom": {"within 5 Å": 0.25, "beyond": 0.14}, "localised_orbitals": [{"eV": -0.09, "spin": "both", "filling": 1.0, "share_on_the_near_atoms": 0.94, "largest_shares": {"Zr266": 0.42, "Zr278": 0.26}}], "included_correction_for_periodic_images_eV": 0.0, "near_atoms_angstrom": {"Zr266": [1.68, 0.74, 0.71], "Zr278": [0.3, -1.99, 0.22], "O186": [-1.88, -1.26, 0.22], "Zr170": [-2.24, 0.76, -0.16], "O219": [1.93, 1.23, -1.39], "O187": [0.66, 2.56, 0.4], "O155": [0.91, 0.4, 2.51], "O145": [2.35, -1.32, 0.76], "O226": [0.43, -2.03, -1.92], "O157": [-0.05, -2.03, 2.15], "O207": [-1.44, 2.16, -1.44], "O171": [-2.15, 1.49, 1.68], "O248": [-2.32, -0.19, -2.21], "Si203": [-0.03, -0.77, 3.16], "Si222": [-2.6, -2.63, -0.29], "Zr126": [1.12, 3.12, -1.77], "O191": [-1.28, -3.52, -0.57], "O235": [1.23, -3.8, -0.31], "O192": [4.08, 0.34, 0.48], "O162": [-4.19, 0.63, -0.06]}}, "change of HSE06's formation energy in a cell of twice the area, eV": 0.0}], "to_add_to_HSE06's_formation_energies_eV": {"with O from amorphous SiO₂ that is in equilibrium with the element Si": -4.29}, "charges_tried_and_not_held": {"HSE06": {"+2": "a hole lay in the stack's own filled states, wholly or in part"}, "r²SCAN": {"+2": "a hole lay in the stack's own filled states, wholly or in part"}}, "agreement_of_the_functionals": {"formation_energies_of_one_sign": "2 of 2"}, "run_times": ["r²SCAN relaxation in our DFT code, 11 runs (288 to 289 atoms): 106 to 2,061 s each on 16 vCPUs (AMD EPYC, Intel Xeon, Intel Xeon 6975P-C).", "search of the defect's forms with the learned potential PET-MAD, 2 runs (288 atoms): 198 to 297 s each on 16 vCPUs (Intel Xeon).", "r²SCAN single point with a search for lower states in our DFT code, 3 runs (288 to 289 atoms): 267 to 716 s each on 16 vCPUs (AMD EPYC).", "r²SCAN rough single points on the proposed forms in our DFT code, 2 runs (288 atoms): 155 to 170 s each on 16 vCPUs (AMD EPYC).", "relaxations with a learned potential, and not DFT, 4 runs (288 atoms): 7 to 13 s each on one shared H100.", "HSE06 relaxation in our DFT code, 4 runs (288 to 289 atoms): 517 to 1,338 s each on 32 vCPUs (AMD EPYC, AMD EPYC 9755, Intel Xeon).", "HSE06 single point with a search for lower states in our DFT code, 3 runs (288 to 289 atoms): 1,065 to 1,891 s each on 32 vCPUs (AMD EPYC, Intel Xeon).", "HISS single point with a search for lower states in our DFT code, 2 runs (288 atoms): 72 to 99 s each on one H100.", "HISS single point with a search for lower states in our DFT code (289 atoms): 1,199 s on 32 vCPUs (AMD EPYC).", "TASK single point with a search for lower states in our DFT code, 2 runs (288 atoms): 20 to 31 s each on one H100.", "TASK single point with a search for lower states in our DFT code (289 atoms): 371 s on 16 vCPUs (AMD EPYC).", "HSE06 single point with a search for lower states in our DFT code, 2 runs (288 atoms): 199 to 242 s each on one H100.", "HSE06 relaxation in our DFT code, 3 runs (577 to 578 atoms): 58 to 131 s each on one H100."]}